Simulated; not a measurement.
{"material": "amorphous Al₀.₈Ta₀.₂O₁.₄₆N₀.₁₆ on GaN", "family": "amorphous insulators on GaN and silicon carbide", "design": {"channel": "GaN", "host": "Al", "guest": "Ta", "share": 0.2, "nitrogen": 0.1}, "what": "one cell of amorphous Al₀.₈Ta₀.₂O₁.₄₆N₀.₁₆", "formula": "Al36Ta9N7O66", "method": "Quenched from the melt with the learned potential PET-MAD, which also gave the vibrations, and relaxed with its cell in r²SCAN (our DFT code). The gap with vibrations is from one snapshot, so its difference from the gap at rest is noisy. A gap is at Γ. It passes over one filled level for every 20 anions, and up to as many empty ones that are spread over fewer than ten atoms. The optical permittivity is from r²SCAN in VASP.", "check_against_measurements": {"summary": "Barriers for holes were compared with 18 photoemission values from three groups, mostly of simple oxides on GaN. A change of insulator within one group's values was 0.63 eV off, against 1.03 eV for predicting no change, but among the metal oxides alone it was hardly better than predicting no change. Barriers for electrons failed the same check (1.6 eV off, no better than no change), and oxynitrides, the interface's own dipole and the other properties are unchecked.", "properties": {"barrier for holes": {"bar": "missed, with an error in a change of 0.63 eV, where 0.5 was allowed and predicting no change gives 1.03", "least_change_taken_as_resolved": "0.65 eV"}}, "failed": {"barrier for electrons": "an error in a change of 1.63 eV, against a bar of 0.50 and 1.60 for predicting no change"}}, "known_limit": "Against 12 measured cases on GaN and SiC, ten of this method's conduction edges were within about 0.8 eV, as often high as low. MgO's was about 3 eV too low, and that of an oxide of Al and Ti 1.5 eV too high. So a change in the barrier for electrons between insulators was no better than predicting none.", "caveats": ["By our own rule, a cell is partly crystallised if its cations' strongest Bragg peak is over half a perfect crystal's. Glassy ones have 0.15 to 0.4 of it, and some lie between.", "The hybrid's gaps of these glasses can miss those of real films by about 2 eV either way. Silica's is 9.9 eV against a measured 8.9 (Afanas'ev and Stesmans, 2000), and MgO's barriers on GaN are 2.3 eV for holes and 0.1 for electrons, against a measured 1.2 and 2.8 (Supardan and colleagues, 2019)."], "quench_ps": 14.1, "partly_crystallised": false, "gap_ev": {"r2scan": 3.885, "hse06": 4.821, "dielectric_dependent_pbe0": 6.32, "dielectric_dependent_pbe0_with_vibrations": 6.498}, "cations": {"Al": {"anions_around": 4.25, "median_bond_angstrom": 1.804}, "Ta": {"anions_around": 5.333, "median_bond_angstrom": 1.996}}, "largest_force_left_ev_angstrom": 0.061, "structure_from_learned_potential": {"lattice_angstrom": [[11.683, 0.0, 0.0], [0.0, 11.683, 0.0], [0.0, 0.0, 11.683]], "sites_fractional": [["O", 0.8356, 0.2377, 0.5103], ["O", 0.9224, 0.2017, 0.7373], ["O", 0.036, 0.5561, 0.4114], ["O", 0.5923, 0.6344, 0.5748], ["Al", 0.7112, 0.8567, 0.8704], ["Al", 0.6454, 0.1524, 0.5949], ["Al", 0.6835, 0.068, 0.9487], ["Al", 0.3051, 0.0253, 0.8832], ["O", 0.6877, 0.1078, 0.0956], ["O", 0.7025, 0.1286, 0.2978], ["O", 0.1441, 0.5732, 0.6383], ["Al", 0.8761, 0.7373, 0.7042], ["Ta", 0.9614, 0.9007, 0.3114], ["O", 0.7455, 0.439, 0.5879], ["Al", 0.936, 0.614, 0.3061], ["Al", 0.9252, 0.7656, 0.9252], ["Al", 0.1411, 0.6757, 0.9876], ["O", 0.3049, 0.855, 0.2421], ["O", 0.9891, 0.8016, 0.785], ["Al", 0.8956, 0.0515, 0.7594], ["O", 0.3918, 0.9615, 0.7765], ["Al", 0.2346, 0.2935, 0.8415], ["O", 0.5256, 0.8304, 0.5495], ["Al", 0.4448, 0.8932, 0.3035], ["O", 0.1156, 0.019, 0.1278], ["O", 0.4583, 0.162, 0.0902], ["Al", 0.2857, 0.4482, 0.0591], ["Ta", 0.9396, 0.2392, 0.9134], ["O", 0.2372, 0.8133, 0.6518], ["O", 0.9506, 0.3658, 0.0422], ["O", 0.5341, 0.061, 0.6495], ["O", 0.9463, 0.5147, 0.19], ["O", 0.9206, 0.9836, 0.6336], ["Al", 0.1471, 0.4669, 0.3508], ["O", 0.6306, 0.5594, 0.1633], ["O", 0.9902, 0.7494, 0.2632], ["O", 0.5585, 0.1185, 0.8681], ["O", 0.8897, 0.9941, 0.1971], ["O", 0.7613, 0.9978, 0.8194], ["Al", 0.4678, 0.2066, 0.948], ["Al", 0.8115, 0.1331, 0.1842], ["Al", 0.3464, 0.5042, 0.4567], ["O", 0.798, 0.7336, 0.8404], ["Ta", 0.9754, 0.9933, 0.0332], ["N", 0.6016, 0.9255, 0.956], ["O", 0.8645, 0.26, 0.2628], ["O", 0.549, 0.4416, 0.7099], ["O", 0.2193, 0.7192, 0.1121], ["Al", 0.7023, 0.5162, 0.2796], ["N", 0.0881, 0.8466, 0.9877], ["Al", 0.5442, 0.3281, 0.3835], ["Al", 0.4911, 0.8973, 0.0568], ["Ta", 0.2139, 0.8953, 0.1025], ["O", 0.3256, 0.176, 0.8889], ["O", 0.6158, 0.2393, 0.4793], ["O", 0.006, 0.393, 0.598], ["O", 0.6998, 0.2409, 0.6992], ["O", 0.0934, 0.364, 0.2653], ["Al", 0.3629, 0.2178, 0.2009], ["Al", 0.6321, 0.7661, 0.6368], ["O", 0.8577, 0.8792, 0.9972], ["Al", 0.481, 0.6986, 0.4868], ["O", 0.6933, 0.0198, 0.5268], ["Al", 0.2813, 0.9543, 0.6728], ["O", 0.5537, 0.332, 0.9062], ["O", 0.4906, 0.2328, 0.2819], ["O", 0.1962, 0.7089, 0.8459], ["O", 0.5506, 0.5753, 0.9315], ["O", 0.1252, 0.208, 0.4928], ["Al", 0.0145, 0.5433, 0.564], ["O", 0.9233, 0.1554, 0.0712], ["N", 0.3364, 0.945, 0.0133], ["N", 0.9827, 0.0665, 0.8911], ["Al", 0.1498, 0.327, 0.5797], ["Al", 0.0019, 0.5065, 0.0483], ["O", 0.7681, 0.198, 0.9228], ["O", 0.3307, 0.4028, 0.9138], ["Al", 0.5294, 0.6111, 0.075], ["O", 0.4687, 0.7489, 0.1023], ["O", 0.1551, 0.5223, 0.0302], ["N", 0.0866, 0.973, 0.3784], ["O", 0.915, 0.6212, 0.63], ["O", 0.2957, 0.3318, 0.1418], ["Al", 0.5433, 0.9771, 0.5225], ["Al", 0.6942, 0.2961, 0.8387], ["Ta", 0.8499, 0.3289, 0.6418], ["Al", 0.6005, 0.4817, 0.5726], ["Al", 0.9633, 0.3516, 0.1996], ["Al", 0.8142, 0.9351, 0.5485], ["O", 0.3879, 0.5526, 0.1134], ["O", 0.2766, 0.1332, 0.293], ["O", 0.2731, 0.5618, 0.321], ["Ta", 0.1948, 0.0851, 0.4224], ["Al", 0.7538, 0.2471, 0.3802], ["O", 0.2348, 0.3185, 0.6981], ["O", 0.6016, 0.8387, 0.76], ["Al", 0.1225, 0.8493, 0.8302], ["O", 0.8303, 0.3725, 0.8188], ["N", 0.4916, 0.4558, 0.4555], ["O", 0.8482, 0.8829, 0.4147], ["O", 0.5184, 0.964, 0.1924], ["O", 0.987, 0.6384, 0.9776], ["Al", 0.5412, 0.9823, 0.7895], ["Ta", 0.348, 0.6817, 0.2228], ["O", 0.3521, 0.6334, 0.5438], ["O", 0.3759, 0.586, 0.7723], ["O", 0.2218, 0.4196, 0.4764], ["Ta", 0.4719, 0.4736, 0.842], ["O", 0.2778, 0.0297, 0.5489], ["O", 0.095, 0.285, 0.8928], ["Al", 0.5757, 0.1131, 0.2033], ["Ta", 0.26, 0.6603, 0.6895], ["O", 0.1869, 0.9807, 0.7939], ["O", 0.4615, 0.9943, 0.4053], ["O", 0.7735, 0.8044, 0.6158], ["O", 0.797, 0.5997, 0.3493], ["O", 0.681, 0.3775, 0.3275], ["N", 0.4545, 0.7305, 0.3372]]}, "structure_after_r2scan": {"lattice_angstrom": [[11.58, -0.266, -0.039], [-0.266, 11.657, 0.085], [-0.039, 0.085, 11.775]], "sites_fractional": [["O", 0.8142, 0.2278, 0.5228], ["O", 0.9253, 0.2173, 0.7614], ["O", 0.0325, 0.5564, 0.4131], ["O", 0.5945, 0.6397, 0.5694], ["Al", 0.7077, 0.8578, 0.8736], ["Al", 0.6725, 0.151, 0.5814], ["Al", 0.6884, 0.0748, 0.9513], ["Al", 0.3065, 0.026, 0.8834], ["O", 0.6921, 0.1068, 0.0972], ["O", 0.6966, 0.1245, 0.2985], ["O", 0.1411, 0.5825, 0.6361], ["Al", 0.8691, 0.7274, 0.708], ["Ta", 0.9807, 0.9015, 0.3137], ["O", 0.7369, 0.439, 0.5658], ["Al", 0.9395, 0.6155, 0.3037], ["Al", 0.9205, 0.7593, 0.9261], ["Al", 0.141, 0.668, 0.9773], ["O", 0.3009, 0.844, 0.2409], ["O", 0.9835, 0.7987, 0.7848], ["Al", 0.8987, 0.0624, 0.7654], ["O", 0.3986, 0.9737, 0.7802], ["Al", 0.237, 0.2931, 0.8414], ["O", 0.5271, 0.833, 0.5466], ["Al", 0.4413, 0.8931, 0.3026], ["O", 0.0978, 0.9827, 0.157], ["O", 0.4607, 0.1593, 0.0854], ["Al", 0.2823, 0.444, 0.0509], ["Ta", 0.9528, 0.2265, 0.9301], ["O", 0.2594, 0.8193, 0.6404], ["O", 0.949, 0.3585, 0.0498], ["O", 0.5546, 0.0576, 0.6459], ["O", 0.9489, 0.5132, 0.1914], ["O", 0.9206, 0.0025, 0.6384], ["Al", 0.1424, 0.4685, 0.3568], ["O", 0.6255, 0.5601, 0.1648], ["O", 0.0047, 0.7507, 0.264], ["O", 0.5716, 0.1345, 0.8669], ["O", 0.8821, 0.9844, 0.2071], ["O", 0.7644, 0.0043, 0.8283], ["Al", 0.4706, 0.2102, 0.9464], ["Al", 0.812, 0.1234, 0.1944], ["Al", 0.3459, 0.5016, 0.4571], ["O", 0.7892, 0.7317, 0.8423], ["Ta", 0.9667, 0.9795, 0.0449], ["N", 0.597, 0.9327, 0.9512], ["O", 0.8674, 0.2525, 0.2712], ["O", 0.5416, 0.4493, 0.7034], ["O", 0.2211, 0.7118, 0.1014], ["Al", 0.6982, 0.517, 0.2802], ["N", 0.0805, 0.8421, 0.9857], ["Al", 0.5426, 0.3242, 0.382], ["Al", 0.4878, 0.8991, 0.0546], ["Ta", 0.2084, 0.8817, 0.1025], ["O", 0.3292, 0.1778, 0.8853], ["O", 0.6051, 0.227, 0.473], ["O", 0.9979, 0.3931, 0.596], ["O", 0.7006, 0.2348, 0.7004], ["O", 0.097, 0.3656, 0.2665], ["Al", 0.3634, 0.2162, 0.1924], ["Al", 0.632, 0.7725, 0.6357], ["O", 0.8487, 0.8669, 0.0017], ["Al", 0.4832, 0.7025, 0.4825], ["O", 0.7023, 0.0122, 0.5137], ["Al", 0.291, 0.9622, 0.6731], ["O", 0.5502, 0.3404, 0.9052], ["O", 0.4922, 0.2357, 0.272], ["O", 0.1949, 0.7148, 0.8395], ["O", 0.554, 0.5834, 0.9303], ["O", 0.1202, 0.2071, 0.4906], ["Al", 0.0105, 0.5449, 0.5651], ["O", 0.929, 0.1425, 0.0826], ["N", 0.3292, 0.9452, 0.0146], ["N", 0.9849, 0.0594, 0.9028], ["Al", 0.1378, 0.3241, 0.5806], ["Al", 0.9995, 0.5022, 0.0496], ["O", 0.7766, 0.2146, 0.9286], ["O", 0.3302, 0.4091, 0.9062], ["Al", 0.5279, 0.6116, 0.0727], ["O", 0.4687, 0.7482, 0.0982], ["O", 0.1527, 0.517, 0.0213], ["N", 0.1044, 0.969, 0.3949], ["O", 0.9084, 0.6111, 0.6372], ["O", 0.294, 0.3204, 0.1224], ["Al", 0.5477, 0.9809, 0.5167], ["Al", 0.6835, 0.2899, 0.8376], ["Ta", 0.8329, 0.3448, 0.6486], ["Al", 0.5949, 0.4869, 0.5664], ["Al", 0.9635, 0.3503, 0.2057], ["Al", 0.8251, 0.9367, 0.5477], ["O", 0.3852, 0.5487, 0.1117], ["O", 0.2763, 0.1368, 0.2903], ["O", 0.2725, 0.5596, 0.3211], ["Ta", 0.2058, 0.0934, 0.4291], ["Al", 0.7497, 0.244, 0.3816], ["O", 0.2211, 0.3148, 0.6999], ["O", 0.6027, 0.8426, 0.7584], ["Al", 0.118, 0.8491, 0.8312], ["O", 0.79, 0.4004, 0.7925], ["N", 0.4897, 0.4521, 0.4491], ["O", 0.8736, 0.8782, 0.4234], ["O", 0.5135, 0.9648, 0.1898], ["O", 0.9832, 0.6309, 0.9733], ["Al", 0.5508, 0.9898, 0.7866], ["Ta", 0.3494, 0.6772, 0.2207], ["O", 0.3553, 0.6305, 0.5408], ["O", 0.3772, 0.5947, 0.7721], ["O", 0.2151, 0.422, 0.4819], ["Ta", 0.4744, 0.4814, 0.8382], ["O", 0.2906, 0.0528, 0.5595], ["O", 0.1066, 0.2845, 0.9124], ["Al", 0.5741, 0.1154, 0.1992], ["Ta", 0.2653, 0.6671, 0.6842], ["O", 0.1899, 0.9774, 0.7904], ["O", 0.4543, 0.9919, 0.4056], ["O", 0.7788, 0.8054, 0.6185], ["O", 0.7981, 0.6051, 0.3422], ["O", 0.6839, 0.3754, 0.3266], ["N", 0.4573, 0.7317, 0.3325]]}, "run_times": ["r²SCAN and HSE06 on the channel's crystal in our DFT code (4 atoms): 11 s on 16 vCPUs (Intel Xeon).", "melt, quench and vibrations of the glass with PET-MAD, 6 runs (118 atoms): 2,438 to 2,693 s each on 4 vCPUs (AMD EPYC).", "r²SCAN relaxation of the glass in our DFT code, 6 runs (118 atoms): 90 to 582 s each on 16 vCPUs (AMD EPYC, Intel Xeon).", "levels of the glass in our DFT code, once with HSE06 and twice with dielectric-dependent PBE0, 6 runs (118 atoms): 166 to 440 s each on 16 vCPUs (AMD EPYC, Intel Xeon).", "melt and quench of the insulator on the channel with PET-MAD, 10 runs (297 atoms): 1,401 to 1,637 s each on 16 vCPUs (AMD EPYC).", "r²SCAN relaxation of the stack in our DFT code, 10 runs (387 atoms): 356 to 1,116 s each on 16 vCPUs (AMD EPYC, Intel Xeon)."]}